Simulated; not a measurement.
{"formula": "IrBr2Cl", "space_group": "C2/m", "property": "refractive index and optical absorption", "method": {"name": "r²SCAN+rVV10 by independent particles, moved to HSE06's gap, without excitons, local fields, phonons or spin–orbit coupling", "program": "dft", "known_error": "In our tests on 54 crystals with direct gaps over 1.2 eV, it missed the refractive index measured below the gap by 3% on average, while Abbe numbers were about a quarter too high, and absorption near the edge was often only half the measured."}, "notes": ["Local fields would lower the index and the absorption most for light polarised perpendicular to its layers. In our tests on four layered semiconductors, that index less the one within the layers was 0.2 to 0.6 too high, so a large birefringence may be half the real one, and a small one many times too small or of the wrong sign. If p, d or f levels of Ir form a band edge, spin–orbit coupling mixes them, which can brighten a weak or forbidden transition, though not one that parity forbids, and can shrink the spread between polarisations.", "If this gap lies between the filled and the empty d levels of Ir, excitations within that shell can absorb light far below it.", "The onsets share the error of HSE06's gap. We have no test on such crystals, and in our tests on nine compounds of Pd, Pt or Ir without moments, none an oxide, fluoride or chloride, HSE06 missed the measured gap by 0.3 eV on average, either way.", "Coordinates of k are in the reciprocal axes of the conventional cell.", "The remaining notes are on the crystal's structure and ground state.", "In our tests on compounds of Rh, Ir, Pd, Pt or Au with oxygen or a halogen, the gap in r²SCAN+rVV10 was typically 30 to 50% narrower than HSE06's, which may itself be too wide."], "structure": {"cell": {"a": 6.313, "b": 10.705, "c": 6.25, "beta": 108.6}, "sites": [["Ir", "4g", 0, 0.1641, 0], ["Br", "8j", 0.2462, 0.3269, 0.2336], ["Cl", "4i", 0.2123, 0, 0.2215]], "relaxed_in": "r²SCAN+rVV10", "starting_structure": "a calculated one from the Open Quantum Materials Database"}, "values": {"refractive_index_at_long_wavelengths": 2.3, "electronic_permittivity": 5.27, "refractive_index_at_589_nm": 2.42, "refractive_index_at_589_nm_by_polarisation": {"at 32° from c": 2.26, "along b": 2.46, "at 14° from a": 2.54}, "birefringence_at_long_wavelengths": 0.226, "birefringence_at_589_nm": 0.282, "abbe_number": 12, "onset_of_direct_absorption_at_1_per_μm_eV": 3.12, "onset_above_band_gap_eV": 0.18, "onset_of_direct_absorption_at_10_per_μm_eV": 3.34, "direct_absorption_at_589_nm_per_μm": 0, "efficiency_of_an_ideal_solar_cell_0.5_μm_thick_by_direct_absorption_percent": 3.2}, "ground_state": {"method": "r²SCAN+rVV10", "program": "dft", "energy_above_hull_meV_per_atom": 6, "magnetic_order": "none"}, "notes_on_the_results": {"notes": ["Every transition is moved up by 1.10 eV, which makes the least direct gap 3.02 eV, as in HSE06. The band gap in HSE06 is 2.94 eV, and without phonons nothing is absorbed between the two.", "The transition across r²SCAN+rVV10's least direct gap, at a point near k = (0.1, 1, 0.38), is forbidden or nearly so: its Kane energy 2|p|²/m is under 0.01 eV. The first transition at that point whose mean Kane energy is 1 eV or more lies 2.45 eV higher.", "Some polarisation reaches 1 per μm at 3.11 eV, and at 3.24 eV all of them do, a spread of 0.13 eV. The first polarisation lies along b and the last at 10° from a, 90° apart.", "Up to 10 eV, the mean ε₂, smoothed by 0.1 eV, has peaks of 4.1 at 4.0 eV, 7.3 at 5.6 eV and 4.1 at 8.6 eV.", "Sunlight (AM1.5G) offers 2.2 mA/cm² above the band gap of 2.94 eV, of which a film 500 nm thick on a mirror, with no reflection at its front, absorbs 1.3 by direct transitions. With only the radiative loss of a perfect absorber with that gap, a film's efficiency would be 3.2%."]}, "run_times": {"this_property": ["HSE06 single point with band energies (8 atoms, 60 k-points, bands at 8 k-points): 16 s on 16 vCPUs (AMD EPYC).", "r²SCAN+rVV10 single point with independent-particle optics (8 atoms, 84 k-points, 85 bands, k·p interpolation between the k-points): 34 s on 4 vCPUs (AMD EPYC).", "r²SCAN+rVV10 single point with independent-particle optics (8 atoms, 84 k-points, 1 k-point for the optics, 25 empty bands): 16 s on 4 vCPUs (AMD EPYC).", "Together these used 7.6 vCPU-minutes."]}}